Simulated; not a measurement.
{"formula": "HgBeTe2", "space_group": "I-42d", "property": "doping limits", "method": {"name": "r²SCAN+rVV10 supercells of the charged native defects, at one k-point, corrected for their size, and set against HSE06's band edges", "program": "VASP 6.6.1, with our DFT code for the band edges and the permittivity, and pydefect 0.10.1 for the correction", "known_error": "Where two crystals' limits differed by 0.75 eV or more, the one with the lower value had reached the higher measured carrier density in 26 of 26 p-type pairs, mostly against three oxides, and 36 of 47 n-type ones, and in wide gaps the limits can be too hopeful by 0.7 eV or more."}, "notes": ["The limits are from vacancies of Hg, Be and Te; interstitial Hg, Be and Te; the antisites Te on Hg, Te on Be, Hg on Te and Be on Te. Net charges are in brackets, with any spin. With its electrons paired, each is taken at its usual charges, or, if it has none, at growing charges of both signs, up to one that is too great for it, and beyond 4 only as far as its ions' full charges lead. Unpaired electrons are tried where one of those states has a level for them. A listed state needn't be the defect's stable one anywhere in the gap, and at a high charge may include carriers that the host traps beside it. The supercell has 48 atoms, and its images lie 11.3 Å apart. There, at one mean-value k-point, away from Γ, VASP relaxed 47 defect structures with PBEsol, and then, with r²SCAN+rVV10, each defect's best at each charge that it held. A relaxation stops, often at its first step in the second functional, once it is predicted to gain under 4 meV more in the first or 8 meV in the second, and that gain is counted. One that runs out of steps may have up to 50 meV left. The size correction (after Kumagai and Oba) uses a static permittivity of 14.5 to 15.0 by axis.", "A limit is the Fermi level at which the first of these native defects costs nothing, and says nothing of whether a dopant dissolves or is shallow.", "The remaining notes are on the crystal's structure and ground state.", "The gap in r²SCAN+rVV10 is typically 20 to 30% too narrow, by our tests.", "With spin–orbit coupling a gap in r²SCAN+rVV10 is usually too narrow, so it needn't be nearer the real one than the gap without."], "caution": "Some of these results are doubtful; see the notes after them.", "structure": {"cell": {"a": 6.127, "c": 11.804}, "sites": [["Hg", "4a", 0, 0, 0], ["Be", "4b", 0, 0, 0.5], ["Te", "8d", 0.3021, 0.25, 0.125]], "relaxed_in": "r²SCAN+rVV10", "starting_structure": "a calculated one from the Alexandria database"}, "values": {"host_band_gap_eV": 1.91, "p_type_limit_above_valence_band_eV": -0.53, "n_type_limit_below_conduction_band_eV": 0.79, "growth_for_these_limits": "the best for each doping"}, "ground_state": {"method": "r²SCAN+rVV10", "program": "our DFT code", "energy_above_hull_meV_per_atom": 13, "magnetic_order": "none"}, "notes_on_the_results": {"notes": ["Aligned by the mean electrostatic potential, HSE06's valence-band top lies 0.24 eV below r²SCAN+rVV10's, and its conduction-band bottom 0.22 eV above r²SCAN+rVV10's, whose gap is 1.44 eV with the supercell's settings. These values leave out spin–orbit coupling, which narrows the ground state's gap by 0.27 eV. The chemical potentials are bounded by the crystal's competing phases, calculated in our DFT code with r²SCAN+rVV10 at 0 K. Any lower form of its own formula is ignored. These energies put the crystal 13 meV per atom above its competing phases of other formulas, which is within the functional's error, so it is taken as level with them, which narrows the chemical potentials' range or fixes them.", "p-type limit: −0.53 eV, counted from the valence-band top into the gap, and so inside the band. Only with the Fermi level there would Te on Hg (2+) and Hg on Te (2+) cost nothing. This is with chemical potentials, counted from the elements at 0 K, of −0.30 eV for Hg, −0.90 eV for Be and −0.02 eV for Te, in equilibrium with solid BeTe from the Materials Project and solid HgTe from the Materials Project.", "In that growth, with the Fermi level at the valence-band top, the formation energies, in the order in which the donors would pin it, are 1.05 eV for Te on Hg (2+), 1.05 eV for Hg on Te (2+), 1.11 eV for interstitial Hg (2+), 1.82 eV for Te on Be (3+, spin 1/2), 1.27 eV for interstitial Be (2+), 1.31 eV for Te on Be (2+), 1.33 eV for the Te vacancy (2+), 3.75 eV for Be on Te (4+), 1.15 eV for Te on Hg (+, spin 1/2), 3.68 eV for Be on Te (3+, spin 1/2), 2.85 eV for Be on Te (2+), 1.52 eV for Te on Be (+, spin 1/2), 1.89 eV for Hg on Te (+, spin 1/2), 2.13 eV for interstitial Hg (+, spin 1/2), 2.85 eV for interstitial Be (+, spin 1/2) and 3.48 eV for Be on Te (+, spin 1/2). Where a defect costs more at a greater charge, by these energies it never takes that charge with the Fermi level in the gap. Te on Hg (2+) has 4 Te at 2.96 to 3.02 Å, where Hg had 4 Te at 2.82 Å.", "n-type limit: 0.79 eV, counted from the conduction-band bottom into the gap. With the Fermi level there, the Be vacancy (2−) costs nothing. This is with chemical potentials, counted from the elements at 0 K, of 0.00 eV for Hg, −0.60 eV for Be and −0.32 eV for Te, in equilibrium with elemental Hg, solid BeTe from the Materials Project and solid HgTe from the Materials Project.", "In that growth, with the Fermi level at the conduction-band bottom, the formation energies, in the order in which the acceptors would pin it, are −1.58 eV for the Be vacancy (2−), −1.38 eV for the Hg vacancy (2−), −0.33 eV for the Te vacancy (2−), 0.01 eV for the Be vacancy (−, spin 1/2), 0.63 eV for Hg on Te (2−), 1.21 eV for Hg on Te (3−, spin 1/2), 2.00 eV for Hg on Te (4−), 2.71 eV for Be on Te (4−), 2.33 eV for Be on Te (3−, spin 1/2), 0.95 eV for the Te vacancy (−, spin 1/2), 2.06 eV for Be on Te (2−), 2.47 eV for interstitial Te (2−), 1.26 eV for Hg on Te (−, spin 1/2), 2.47 eV for Be on Te (−, spin 1/2) and 2.86 eV for interstitial Te (−, spin 1/2). Where a defect costs more at a greater charge, by these energies it never takes that charge with the Fermi level in the gap. Around the Be vacancy (2−), its 4 nearest Te (at first 2.45 Å away) move about 0.1 Å inwards.", "Te on Hg (4+), Te on Hg (3+), Te on Be (4+), Hg on Te (4+) and Hg on Te (3+) are left out, since each doesn't hold that charge here, and takes electrons from the valence band or from distant atoms. Whether a defect holds a charge was tested only in PBEsol or r²SCAN, so a state that is left out might be held with the Fermi level between r²SCAN's band edge and HSE06's. The p-type limit lies beyond r²SCAN's own band edge, so such a state could pin the Fermi level sooner. A hole or an electron in a wide orbital that is made of a band's own states is taken to move with that band's edge from r²SCAN to HSE06. The formation energies above include that change, which is 0.22 eV for interstitial Be (+, spin 1/2), 0.24 eV for Te on Be (3+, spin 1/2), 0.24 eV for the Be vacancy (−, spin 1/2) and 0.44 eV for Hg on Te (4−)."]}, "run_times": {"this_property": ["Our DFT code, r²SCAN single point, 2 runs (8 atoms): 9 s (75 k-points) and 15 s (200 k-points) on 4 vCPUs (AMD EPYC).", "Our DFT code, r²SCAN single point with band energies, 3 runs (8 atoms): from 8 s (5×5×5 k-mesh, bands at 4 k-points) to 14 s (75 k-points, bands at 19 k-points) on 4 vCPUs (AMD EPYC), summing to 36 s.", "Our DFT code, HSE06 single point with band energies (8 atoms, 75 k-points, bands at 3 k-points): 49 s on 16 vCPUs (AMD EPYC).", "Our DFT code, r²SCAN DFPT Γ-point phonons, permittivity and Born charges with their ground state (8 atoms, 5×5×5 k-mesh, 7×7×7 k-mesh for the density and further k-points of its own for the field's response): 84 s on 16 vCPUs (AMD EPYC).", "pydefect, finite-size charge corrections, 78 runs: 2 to 3 s each on 4 vCPUs, summing to 3.1 min.", "Its runs, timed or not, include those on the perfect crystal, and any on an element, but not those behind its hull of competing phases."]}}